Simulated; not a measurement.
{"formula": "Ta12MoO33", "space_group": "C2", "property": "pair of antisites", "of": {"defect": "Mo and Ta on each other's sites", "charge": 0}, "method": {"name": "r²SCAN supercell, relaxed in a fixed cell", "program": "dft", "known_error": "It wasn't checked against measurement; in our tests larger cells changed it by up to 0.52 eV, and may change it by more where the two atoms aren't neighbours or leave their sites."}, "notes": ["Two nearby atoms of unlike elements, from among Mo and Ta, were exchanged in a supercell of 138 atoms that repeats every 11.5 Å, and all atoms were relaxed in the fixed cell.", "Only the neutral defect was calculated, though in a crystal with a gap a charged one may cost less.", "An element's sites are numbered in the order in which the structure lists them.", "The values leave out spin–orbit coupling.", "The remaining notes are on the crystal's structure and ground state.", "The gap in r²SCAN is typically 20 to 30% too narrow, by our tests."], "structure": {"cell": {"a": 22.381, "b": 3.821, "c": 17.799, "beta": 123.43}, "sites": [["Ta", "4c", 0.035, 0.0015, 0.2862], ["Ta", "4c", 0.0831, 0, 0.6192], ["Ta", "4c", 0.1305, 0.504, 0.2322], ["Ta", "4c", 0.1337, 0.9953, 0.955], ["Ta", "4c", 0.2016, 0.0007, 0.5263], ["Ta", "4c", 0.2474, 0.4982, 0.1372], ["Mo", "2a", 0, 0.2481, 0], ["O", "2b", 0, -0.0002, 0.5], ["O", "4c", 0.0241, 0.0008, 0.6738], ["O", "4c", 0.0337, 0.5005, 0.0982], ["O", "4c", 0.049, -0.0001, 0.8442], ["O", "4c", 0.0504, 0.5015, 0.2696], ["O", "4c", 0.0719, 0.999, 0.0135], ["O", "4c", 0.0898, 0.5, 0.6311], ["O", "4c", 0.1058, 0.002, 0.2307], ["O", "4c", 0.1225, 0.0011, 0.4029], ["O", "4c", 0.1472, 0.0004, 0.5739], ["O", "4c", 0.1492, 0.4976, 0.9905], ["O", "4c", 0.1751, -0.0009, 0.7498], ["O", "4c", 0.1786, 0.4992, 0.1748], ["O", "4c", 0.1969, -0.0015, 0.9183], ["O", "4c", 0.2074, 0.501, 0.3491], ["O", "4c", 0.2218, 0.5008, 0.5189], ["O", "4c", 0.2233, -0.0019, 0.1013]], "relaxed_in": "r²SCAN", "starting_structure": "a calculated one from the Materials Project"}, "values": {"energy_to_exchange_two_nearby_atoms_eV": 1.22}, "ground_state": {"method": "r²SCAN", "program": "dft", "energy_above_hull_meV_per_atom": 0, "magnetic_order": "none"}, "notes_on_the_results": {"notes": ["The cheapest pair is Mo–Ta3 (3.64 Å), whose exchange takes 1.22 eV.", "The mean distance to the atoms that were nearest to each site goes from 1.76 to 1.85 Å with Ta on Mo's site (4 O) and from 1.91 to 1.85 Å with Mo on Ta3's site (4 O, which end at 1.75 to 1.96 Å).", "The crystal's gap in r²SCAN is 2.79 eV, and the swap leaves 2.0 empty states in it, about 2.5 eV above the valence band. Further empty levels lie down to about 0.1 eV under the conduction band.", "A learned potential (PET-OMat) gave DFT its first guesses, and found no other low minimum by pushing the atoms around this pair, leaving aside any in which it goes back. Also relaxed: Mo–Ta5 (7.86 Å), 0.02 eV higher; Mo–Ta5 (7.90 Å), 0.02 eV higher; Mo–Ta5 (7.39 Å), 0.03 eV higher; Mo–Ta4 (3.63 Å), 0.03 eV higher; Mo–Ta6 (4.76 Å), 0.06 eV higher; Mo–Ta1 (4.80 Å), 0.07 eV higher; Mo–Ta6 (5.47 Å), 0.08 eV higher; Mo–Ta1 (5.52 Å), 0.08 eV higher."]}, "run_times": {"this_property": ["The learned potential PET-OMat, relaxations of a supercell with an antisite pair (138 atoms, 9 defect positions): 4.1 min on 16 vCPUs (AMD EPYC).", "r²SCAN relaxation in a fixed cell, 11 runs (138 atoms, 4 k-points): from 49 s to 91 s (both of those: 6 steps) on 16 vCPUs (AMD EPYC), summing to 12 min.", "r²SCAN single point, 29 runs (138 atoms): from 54 s (4 k-points, spin-polarised) to 1.8 min (12 k-points) on 16 vCPUs (AMD EPYC), summing to 36 min.", "r²SCAN single point (46 atoms, 36 k-points): 22 s on 16 vCPUs (Intel Xeon 6975P-C).", "Together these used 14 vCPU-hours.", "Its runs, timed or not, include those on the perfect crystal."]}}